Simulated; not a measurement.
{"material": "amorphous BYO₃ on GaN", "family": "amorphous insulators on GaN and silicon carbide", "design": {"channel": "GaN", "host": "Y", "guest": "B", "share": 0.5, "nitrogen": 0}, "what": "one cell of amorphous BYO₃", "formula": "Y22B22O66", "method": "Quenched from the melt with the learned potential PET-MAD, which also gave the vibrations, and relaxed with its cell in r²SCAN (our DFT code). The gap with vibrations is from one snapshot, so its difference from the gap at rest is noisy. A gap is at Γ. It passes over one filled level for every 20 anions, and up to as many empty ones that are spread over fewer than ten atoms. The optical permittivity is from r²SCAN in VASP.", "check_against_measurements": {"summary": "Barriers for holes were compared with 18 photoemission values from three groups, mostly of simple oxides on GaN. A change of insulator within one group's values was 0.63 eV off, against 1.03 eV for predicting no change, but among the metal oxides alone it was hardly better than predicting no change. Barriers for electrons failed the same check (1.6 eV off, no better than no change), and oxynitrides, the interface's own dipole and the other properties are unchecked.", "properties": {"barrier for holes": {"bar": "missed, with an error in a change of 0.63 eV, where 0.5 was allowed and predicting no change gives 1.03", "least_change_taken_as_resolved": "0.65 eV"}}, "failed": {"barrier for electrons": "an error in a change of 1.63 eV, against a bar of 0.50 and 1.60 for predicting no change"}}, "known_limit": "Against 12 measured cases on GaN and SiC, ten of this method's conduction edges were within about 0.8 eV, as often high as low. MgO's was about 3 eV too low, and that of an oxide of Al and Ti 1.5 eV too high. So a change in the barrier for electrons between insulators was no better than predicting none.", "caveats": ["By our own rule, a cell is partly crystallised if its cations' strongest Bragg peak is over half a perfect crystal's. Glassy ones have 0.15 to 0.4 of it, and some lie between.", "The hybrid's gaps of these glasses can miss those of real films by about 2 eV either way. Silica's is 9.9 eV against a measured 8.9 (Afanas'ev and Stesmans, 2000), and MgO's barriers on GaN are 2.3 eV for holes and 0.1 for electrons, against a measured 1.2 and 2.8 (Supardan and colleagues, 2019)."], "quench_ps": 14.4, "partly_crystallised": false, "density_g_cm3": 4.074, "optical_permittivity_zz": 3.283, "gap_ev": {"r2scan": 5.207, "hse06": 6.32, "dielectric_dependent_pbe0": 7.602, "dielectric_dependent_pbe0_with_vibrations": 7.176}, "cations": {"B": {"anions_around": 3.045, "median_bond_angstrom": 1.376}, "Y": {"anions_around": 7.409, "median_bond_angstrom": 2.358}}, "largest_force_left_ev_angstrom": 0.035, "structure_from_learned_potential": {"lattice_angstrom": [[11.084, 0.0, 0.0], [0.0, 11.084, 0.0], [0.0, 0.0, 11.084]], "sites_fractional": [["O", 0.3672, 0.7789, 0.3327], ["O", 0.3335, 0.1736, 0.2325], ["O", 0.8176, 0.8318, 0.8061], ["Y", 0.3067, 0.2999, 0.4057], ["O", 0.2946, 0.7047, 0.7077], ["B", 0.1885, 0.5198, 0.5538], ["O", 0.5194, 0.1886, 0.1138], ["O", 0.9171, 0.0458, 0.3035], ["O", 0.8877, 0.2352, 0.6973], ["Y", 0.8232, 0.6549, 0.2354], ["O", 0.2025, 0.5555, 0.9055], ["B", 0.5921, 0.4156, 0.4247], ["O", 0.0861, 0.6801, 0.1454], ["O", 0.7595, 0.9609, 0.5388], ["B", 0.5246, 0.0032, 0.3035], ["O", 0.0245, 0.2338, 0.2717], ["B", 0.5682, 0.5142, 0.0058], ["Y", 0.1603, 0.5903, 0.3127], ["B", 0.6326, 0.7273, 0.4083], ["B", 0.3988, 0.1647, 0.1273], ["B", 0.2092, 0.434, 0.928], ["O", 0.1332, 0.9319, 0.4244], ["O", 0.4026, 0.3943, 0.1017], ["B", 0.8505, 0.3838, 0.1016], ["O", 0.2509, 0.2347, 0.6486], ["O", 0.1698, 0.4434, 0.4513], ["O", 0.4754, 0.2355, 0.5614], ["O", 0.6559, 0.2204, 0.8005], ["O", 0.3391, 0.828, 0.5397], ["O", 0.5532, 0.0719, 0.9073], ["O", 0.6365, 0.0545, 0.2974], ["B", 0.6626, 0.1175, 0.8674], ["O", 0.7375, 0.5721, 0.7429], ["O", 0.4874, 0.3858, 0.3628], ["O", 0.8332, 0.9534, 0.1275], ["O", 0.3304, 0.1334, 0.0257], ["Y", 0.277, 0.9685, 0.2859], ["Y", 0.6452, 0.1079, 0.4983], ["Y", 0.4724, 0.2642, 0.9014], ["O", 0.9793, 0.9566, 0.7512], ["Y", 0.7119, 0.6876, 0.9], ["O", 0.4002, 0.833, 0.9604], ["O", 0.8469, 0.6706, 0.038], ["O", 0.8803, 0.4003, 0.5631], ["O", 0.7826, 0.3046, 0.1668], ["Y", 0.1599, 0.2287, 0.105], ["O", 0.5136, 0.5931, 0.9302], ["B", 0.0152, 0.1119, 0.2596], ["Y", 0.6421, 0.0179, 0.0875], ["O", 0.9168, 0.4681, 0.1694], ["O", 0.1074, 0.3624, 0.7304], ["O", 0.1198, 0.3851, 0.9975], ["O", 0.4766, 0.9487, 0.2003], ["Y", 0.648, 0.8414, 0.6421], ["B", 0.5157, 0.8282, 0.9218], ["O", 0.3338, 0.5815, 0.1911], ["Y", 0.7763, 0.3827, 0.804], ["B", 0.8787, 0.941, 0.2394], ["B", 0.1336, 0.7828, 0.0924], ["O", 0.8142, 0.2184, 0.4876], ["O", 0.7282, 0.701, 0.4803], ["O", 0.9591, 0.5072, 0.7921], ["Y", 0.9362, 0.9239, 0.4836], ["Y", 0.87, 0.5959, 0.583], ["O", 0.3017, 0.3704, 0.8758], ["Y", 0.9304, 0.9656, 0.9504], ["O", 0.7638, 0.0731, 0.9232], ["O", 0.2423, 0.1105, 0.4451], ["O", 0.049, 0.087, 0.5434], ["Y", 0.0773, 0.1402, 0.7393], ["B", 0.4133, 0.7946, 0.4422], ["O", 0.5562, 0.7991, 0.8101], ["O", 0.2352, 0.8399, 0.1354], ["B", 0.8628, 0.2779, 0.585], ["O", 0.2377, 0.6381, 0.5095], ["O", 0.8608, 0.3944, 0.9804], ["O", 0.5482, 0.0028, 0.6382], ["B", 0.9122, 0.8561, 0.7285], ["B", 0.3258, 0.4597, 0.1697], ["Y", 0.0038, 0.5574, 0.991], ["B", 0.221, 0.3471, 0.675], ["B", 0.1397, 0.0461, 0.4735], ["B", 0.0491, 0.4736, 0.7194], ["O", 0.63, 0.7257, 0.2871], ["O", 0.8893, 0.8364, 0.3008], ["O", 0.0829, 0.8309, 0.9881], ["Y", 0.8897, 0.371, 0.3536], ["B", 0.5146, 0.3407, 0.617], ["O", 0.4566, 0.0104, 0.4057], ["O", 0.6924, 0.4416, 0.3568], ["Y", 0.2456, 0.9567, 0.9374], ["O", 0.2771, 0.4528, 0.6321], ["O", 0.5959, 0.4115, 0.5483], ["O", 0.6053, 0.558, 0.1164], ["O", 0.9307, 0.7845, 0.6293], ["B", 0.2853, 0.7242, 0.5918], ["Y", 0.3675, 0.0511, 0.6093], ["O", 0.6065, 0.4009, 0.9694], ["O", 0.1041, 0.053, 0.1976], ["O", 0.5309, 0.7661, 0.4779], ["Y", 0.3731, 0.5525, 0.7947], ["O", 0.0794, 0.1005, 0.9424], ["O", 0.6035, 0.8283, 0.016], ["Y", 0.5916, 0.366, 0.1861], ["Y", 0.4605, 0.7356, 0.1515], ["O", 0.0812, 0.5479, 0.6255], ["O", 0.2305, 0.4023, 0.2318], ["O", 0.9495, 0.5744, 0.3784], ["O", 0.2463, 0.0182, 0.7573], ["O", 0.4884, 0.3807, 0.7289]]}, "structure_after_r2scan": {"lattice_angstrom": [[10.817, -0.195, -0.119], [-0.195, 10.926, -0.32], [-0.119, -0.32, 11.222]], "sites_fractional": [["O", 0.3489, 0.7767, 0.3337], ["O", 0.3296, 0.1709, 0.2316], ["O", 0.8236, 0.837, 0.803], ["Y", 0.2927, 0.301, 0.4067], ["O", 0.2878, 0.7278, 0.711], ["B", 0.1772, 0.5291, 0.5563], ["O", 0.5199, 0.1819, 0.1197], ["O", 0.9178, 0.0376, 0.3051], ["O", 0.8859, 0.2349, 0.6906], ["Y", 0.8023, 0.6366, 0.2336], ["O", 0.2127, 0.5688, 0.9099], ["B", 0.5934, 0.4233, 0.4278], ["O", 0.0896, 0.6879, 0.1493], ["O", 0.769, 0.9646, 0.5499], ["B", 0.5291, 0.9991, 0.3019], ["O", 0.0351, 0.2277, 0.2798], ["B", 0.5776, 0.5123, 0.0193], ["Y", 0.1607, 0.5998, 0.315], ["B", 0.6201, 0.7334, 0.4123], ["B", 0.3952, 0.1621, 0.1272], ["B", 0.2239, 0.4464, 0.9283], ["O", 0.1211, 0.9152, 0.3999], ["O", 0.3953, 0.3801, 0.1067], ["B", 0.8587, 0.3705, 0.1053], ["O", 0.2491, 0.2491, 0.6224], ["O", 0.1505, 0.4474, 0.453], ["O", 0.49, 0.2392, 0.5619], ["O", 0.6521, 0.2139, 0.803], ["O", 0.3271, 0.8432, 0.5402], ["O", 0.5474, 0.0661, 0.9067], ["O", 0.6453, 0.0504, 0.2995], ["B", 0.6592, 0.1129, 0.8687], ["O", 0.7387, 0.5645, 0.7445], ["O", 0.4848, 0.3874, 0.3663], ["O", 0.8287, 0.9522, 0.1216], ["O", 0.3261, 0.1289, 0.024], ["Y", 0.2733, 0.9684, 0.2759], ["Y", 0.6521, 0.1047, 0.5003], ["Y", 0.4673, 0.263, 0.8956], ["O", 0.01, 0.9461, 0.7712], ["Y", 0.7224, 0.6907, 0.8954], ["O", 0.3934, 0.8173, 0.943], ["O", 0.8379, 0.6474, 0.0405], ["O", 0.8916, 0.4022, 0.5652], ["O", 0.7847, 0.2957, 0.1697], ["Y", 0.1582, 0.2297, 0.1017], ["O", 0.5194, 0.5931, 0.9523], ["B", 0.0143, 0.1047, 0.2561], ["Y", 0.6414, 0.0209, 0.0846], ["O", 0.93, 0.4603, 0.1747], ["O", 0.112, 0.3692, 0.7277], ["O", 0.1409, 0.3927, 0.0006], ["O", 0.4763, 0.9429, 0.1976], ["Y", 0.6474, 0.8494, 0.6476], ["B", 0.5125, 0.8149, 0.9117], ["O", 0.3293, 0.5789, 0.1836], ["Y", 0.7774, 0.3782, 0.8113], ["B", 0.8687, 0.9358, 0.2336], ["B", 0.1363, 0.7844, 0.0876], ["O", 0.821, 0.2194, 0.4781], ["O", 0.7201, 0.7126, 0.4849], ["O", 0.9624, 0.5047, 0.8051], ["Y", 0.9255, 0.8913, 0.4704], ["Y", 0.8561, 0.594, 0.5825], ["O", 0.3141, 0.3866, 0.8673], ["Y", 0.9369, 0.9765, 0.9585], ["O", 0.7644, 0.0733, 0.9226], ["O", 0.2331, 0.1012, 0.4375], ["O", 0.0535, 0.0519, 0.5531], ["Y", 0.0808, 0.1435, 0.7382], ["B", 0.3989, 0.8011, 0.4427], ["O", 0.5499, 0.7714, 0.8011], ["O", 0.2486, 0.8407, 0.1197], ["B", 0.8677, 0.2795, 0.5809], ["O", 0.2257, 0.6476, 0.514], ["O", 0.872, 0.3716, 0.9858], ["O", 0.5474, 0.0062, 0.6382], ["B", 0.9278, 0.8542, 0.7332], ["B", 0.3219, 0.454, 0.1726], ["Y", 0.0096, 0.5523, 0.0001], ["B", 0.2221, 0.3603, 0.6649], ["B", 0.1341, 0.0252, 0.4664], ["B", 0.0482, 0.4785, 0.7249], ["O", 0.6157, 0.7289, 0.2934], ["O", 0.8644, 0.8278, 0.2856], ["O", 0.0778, 0.8268, 0.9878], ["Y", 0.9051, 0.3723, 0.3585], ["B", 0.5255, 0.3513, 0.619], ["O", 0.4598, 0.0088, 0.4025], ["O", 0.6979, 0.4477, 0.3626], ["Y", 0.2464, 0.9493, 0.9182], ["O", 0.2776, 0.4696, 0.6285], ["O", 0.5993, 0.4298, 0.5501], ["O", 0.6117, 0.5512, 0.1347], ["O", 0.9388, 0.7821, 0.6308], ["B", 0.2754, 0.7401, 0.5962], ["Y", 0.3681, 0.065, 0.6032], ["O", 0.6107, 0.398, 0.9768], ["O", 0.0905, 0.0453, 0.1778], ["O", 0.5169, 0.7694, 0.4812], ["Y", 0.3818, 0.5791, 0.7975], ["O", 0.081, 0.1158, 0.9388], ["O", 0.6026, 0.8297, 0.0041], ["Y", 0.5912, 0.3606, 0.1932], ["Y", 0.4533, 0.7347, 0.1449], ["O", 0.0752, 0.5556, 0.6359], ["O", 0.2282, 0.4032, 0.2415], ["O", 0.9425, 0.5878, 0.3839], ["O", 0.267, 0.0548, 0.7647], ["O", 0.5026, 0.3895, 0.7319]]}, "run_times": ["r²SCAN and HSE06 on the channel's crystal in our DFT code (4 atoms): 11 s on 16 vCPUs (Intel Xeon).", "melt, quench and vibrations of the glass with PET-MAD, 6 runs (110 atoms): 955 to 2,350 s each on 4 vCPUs (AMD EPYC, Intel Xeon).", "r²SCAN relaxation of the glass in our DFT code, 6 runs (110 atoms): 108 to 601 s each on 16 vCPUs (AMD EPYC, Intel Xeon).", "levels of the glass in our DFT code, once with HSE06 and twice with dielectric-dependent PBE0, 6 runs (110 atoms): 161 to 484 s each on 16 vCPUs (AMD EPYC, Intel Xeon).", "melt and quench of the insulator on the channel with PET-MAD, 10 runs (297 atoms): 706 to 1,628 s each on 16 vCPUs (AMD EPYC, Intel Xeon).", "r²SCAN relaxation of the stack in our DFT code, 10 runs (387 atoms): 352 to 535 s each on 16 vCPUs (AMD EPYC, Intel Xeon)."]}